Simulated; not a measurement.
{"formula": "Sr3CaRh", "space_group": "C222_1", "property": "relaxed structure and formation energy", "method": {"name": "r²SCAN+rVV10", "program": "dft", "known_error": "On layered crystals in our tests, it missed measured formation enthalpies by 0.08 eV per atom and volumes by 1.9% on average. Its competing phases and elements may have used any of our builds. Put on one zero, their energies agreed within 0.13 meV per atom in nine of ten, but about one magnetic run in fifty ended in another state."}, "notes": ["A learned potential took the relaxation's first steps, and DFT finished it. No distortion of lower symmetry was looked for, except any that an order of spins or orbitals brings, so the crystal may be unstable against one.", "The hull is built from a list of measured and predicted phases of these elements, in the same method. Most of those were relaxed by a learned potential and then loosely by DFT, which in a few left the potential's cell as it was.", "In our tests the cohesive energies of 22 transition metals missed by 0.4 eV per atom on average, and a compound carries its elements' errors in proportion.", "The states at the Fermi level are averaged over about 0.1 eV.", "A label such as Sr1 counts that element's sites, in the structure's order.", "The formation energy is relative to fcc Sr (ferromagnetic in r²SCAN+rVV10, unlike the real metal; the moments lower that metal by about 8 meV per Sr atom), fcc Ca and fcc Rh."], "caution": "Some of these results are doubtful; see the notes after them.", "values": {"formation_energy_eV_per_atom": -0.153, "energy_above_hull_meV_per_atom": 31, "cohesive_energy_eV_per_atom": 2.93, "band_gap_eV": 0.0, "states_at_fermi_level_per_eV_per_atom": 0.64, "unenhanced_sommerfeld_coefficient_mJ_per_K2_per_mol_of_atoms": 1.51, "density_g_per_cm3": 3.26, "volume_Å3_per_atom": 41.38, "magnetic_order": "none", "dimensions_of_bonding": 2, "is_polar": false, "nearest_neighbours_Å": {"Ca–Rh": 2.83, "Sr–Rh": 2.87}, "neighbours": {"Sr1": "2 Rh at 2.96 Å (136° apart)", "Sr2": "1 Rh at 2.87 Å", "Ca": "2 Rh at 2.83 Å (136° apart)", "Rh": "2 Ca at 2.83 Å and 4 Sr (2 at 2.87 and 2 at 2.96 Å)"}, "lowest_mixture_of_other_formulas": [{"formula": "Sr6Rh", "space_group": "Pnma", "share_of_atoms": 0.7, "formation_energy_eV_per_atom": -0.127, "structure_is_from": "Alexandria"}, {"formula": "Ca5Rh2", "space_group": "C2/c", "share_of_atoms": 0.263, "formation_energy_eV_per_atom": -0.304, "structure_is_from": "Alexandria"}, {"formula": "CaRh2", "space_group": "P6_3/mmc", "share_of_atoms": 0.037, "formation_energy_eV_per_atom": -0.424, "structure_is_by_analogy": true}], "energy_above_that_mixture_meV_per_atom": 31}, "structure": {"cell": {"a": 8.256, "b": 14.578, "c": 6.876}, "sites": [["Sr", "4b", 0, 0.0768, 0.25], ["Sr", "8c", 0.2463, 0.3354, 0.2291], ["Ca", "4b", 0, 0.5724, 0.25], ["Rh", "4a", 0.7409, 0, 0]], "relaxed_in": "r²SCAN+rVV10", "before_relaxation": {"source": "a calculated one from the Alexandria database", "space_group": "C222_1", "cell": {"a": 8.298, "b": 14.61, "c": 6.888}, "sites": [["Sr", "4b", 0, 0.0785, 0.25], ["Sr", "8c", 0.2464, 0.3356, 0.2349], ["Ca", "4b", 0, 0.5744, 0.25], ["Rh", "4a", 0.7397, 0, 0]]}}, "notes_on_the_results": {"notes": ["The strongest bonds, judged by their lengths, form layers, and the shortest contact between those is Sr–Sr at 4.25 Å.", "Another structure of this formula, one from Alexandria in space group C2/m, lies 3 meV per atom below the crystal, which counts as a tie, and its volume is about 5% smaller.", "No moments survive from a start with parallel spins.", "The Sr–Sr contact of 4.25 Å isn't counted as a bond, but is at most 5% longer than the bonds in Sr metal, so the crystal's bonding may well be three-dimensional after all."]}, "run_times": {"relaxation_and_ground_state": ["The learned potential PET-MAD, first guess at the structure, which DFT may not use (10 atoms): 10 s on 4 vCPUs (Intel Xeon).", "r²SCAN+rVV10 single point, 2 runs (10 atoms): 16 s (90 k-points, light settings) and 56 s (24 k-points, spin-polarised) on 4 vCPUs (AMD EPYC).", "r²SCAN+rVV10 single point (10 atoms, 90 k-points, spin-polarised, light settings): 22 s on 16 vCPUs (AMD EPYC).", "r²SCAN+rVV10 relaxation, 2 runs (10 atoms): 17 s (90 k-points, 5 steps) and 18 s (216 k-points, 2 steps) on 16 vCPUs (AMD EPYC).", "r²SCAN+rVV10 single point with band energies (10 atoms, 120 k-points, bands at 114 k-points): 16 s on 16 vCPUs (AMD EPYC).", "Together these used 25 vCPU-minutes."]}}